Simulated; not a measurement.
{"formula": "Sc2TiZn", "space_group": "P4/mmm", "property": "Bader charges", "method": {"name": "r²SCAN, with Bader's analysis of the density", "program": "our DFT code", "known_error": "In our tests on over 100 crystals, our DFT code's and VASP's mean charges of an element differed by 0.01 e in the median, and by about 0.3 e at most, in perchlorates, where our DFT code's match a calculation with all the electrons."}, "notes": ["A Bader charge is not an oxidation state: in a salt it's usually smaller, and in an alloy it also counts how the atoms share the space.", "Our own script averages the atoms' charges, and gives any maximum of the density on a bond between two like atoms of a non-metal or metalloid to those atoms.", "Electrons between the atoms, as in an electride, count as an atom's unless the density has a maximum there.", "The remaining notes are on the crystal's structure and ground state.", "r²SCAN can give a metal moments that are too large, or that the real one lacks, and can choose the wrong order."], "values": {"mean_charges_e": {"Sc": 1.21, "Ti": -0.96, "Zn": -1.47}, "mean_basin_volumes_Å3": {"Sc": 13.7, "Ti": 26.9, "Zn": 25.4}}, "structure": {"cell": {"a": 3.191, "c": 7.827}, "sites": [["Sc", "2g", 0, 0, 0.2654], ["Ti", "1c", 0.5, 0.5, 0], ["Zn", "1d", 0.5, 0.5, 0.5]], "relaxed_in": "r²SCAN", "starting_structure": "a calculated one from the Alexandria database"}, "ground_state": {"method": "r²SCAN", "program": "our DFT code", "energy_above_hull_meV_per_atom": 68, "magnetic_order": "antiferromagnetic"}, "run_times": {"this_property": ["Our DFT code, r²SCAN single point with Bader charges (8 atoms, 576 k-points, spin-polarised): 79 s on 4 vCPUs (Intel Xeon)."]}}